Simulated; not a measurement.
{"formula": "Ca3Mn2O6", "space_group": "I4/mmm", "property": "band gap", "method": {"name": "HSE06, without phonons or spin–orbit coupling", "program": "dft", "known_error": "In our tests on 44 magnetic insulators of 3d metals, HSE06 missed the measured gap, mostly an edge of absorption, by 0.7 eV on average, and was usually too wide."}, "notes": ["Whether the gap is direct is judged in the zone of the magnetic cell, which is twice as large as the crystal's primitive cell and folds its bands.", "Excitations within a partly filled d shell can absorb light far below this gap.", "The remaining notes are on the crystal's structure and ground state.", "r²SCAN+U can choose the wrong magnetic order, or give one to a crystal that really has none."], "caution": "The crystal's structure or ground state is in some doubt; see the notes after the results.", "values": {"band_gap_eV": 2.81, "gap_type": "direct", "least_direct_gap_eV": 2.81, "sizes_of_the_largest_moments_within_atomic_spheres_μB": {"Mn": 3.08, "O": 0.13}}, "structure": {"cell": {"a": 3.733, "c": 19.165}, "sites": [["Ca", "2a", 0, 0, 0], ["Ca", "4e", 0, 0, 0.1854], ["Mn", "4e", 0, 0, 0.4056], ["O", "4e", 0, 0, 0.3014], ["O", "8g", 0, 0.5, 0.0809]], "relaxed_in": "r²SCAN+U (U = 1.7 eV on Mn)", "starting_structure": "a calculated one from the Alexandria database"}, "ground_state": {"method": "r²SCAN+U", "program": "dft", "energy_above_hull_meV_per_atom": 62, "band_gap_eV": 1.37, "magnetic_order": "antiferromagnetic"}, "notes_on_the_results": {"notes": ["The remaining notes are on the crystal's structure and ground state.", "Another structure of this formula, one built by analogy in space group R-3c, lies 52 meV per atom below the crystal."]}, "run_times": {"this_property": ["HSE06 single point with band energies (22 atoms, 36 k-points, bands at 5 k-points, spin-polarised): 50 s on 16 vCPUs (AMD EPYC)."]}}